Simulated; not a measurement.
{"formula": "BaAg2In4", "space_group": "Cmmm", "property": "orbital make-up of the electronic states", "method": {"name": "r²SCAN, with Löwdin's projections of the states", "program": "our DFT code", "known_error": "In our tests on 61 crystals, our DFT code and VASP agreed within 0.05 eV on a centre and 1 point on a share nine times in ten, but another choice of orbitals often changes a share by 10 to 60% of itself, and typically moves a centre by 0.1 eV, or by 0.3 for an early metal's d and 0.7 for a metal's p."}, "notes": ["Our DFT code projects the states on free atoms' orbitals, made orthogonal by Löwdin's method, and our own script averages over energy, so counts and shares are approximate.", "A shell's centre is the mean energy of the middle 80% of its filled states, over all its element's atoms, and its marks are the means around their 10% and 90% points. Its count includes its share of the bonds, so a formally empty shell has one too.", "Energies are from the Fermi level, and states are counted down to −12 eV, or −17 for Ba 5p, In 5s and In 5p. A shell may have gaps between its marks, so its centre is a mean and needn't be a level. Weight in a distant band can pull a mark far out, and the centre too.", "Densities of states are of both spins, and are converged to about 5%, except beside narrow peaks and in dips. Those at the Fermi level are averaged over about 0.1 eV, so beside a steep edge they take in its tail.", "The rest of the states lies in shells that aren't named, such as most elements' outer s, or in no orbital, as between the atoms. Most metals' empty p shells aren't projected on, so their neighbours' counts and shares take in part of that weight.", "The empty d shell of Ba is projected on for the shares, and not for the counts.", "The d shell of Ba is wide enough to take in part of the neighbours' states, so its weight at the Fermi level can be too high.", "These states are calculated without spin–orbit coupling, which would split Ba 5p and In 5p."], "structure": {"cell": {"a": 4.808, "b": 16.506, "c": 4.688}, "sites": [["Ba", "2a", 0, 0, 0], ["Ag", "4j", 0, 0.4167, 0.5], ["In", "4i", 0, 0.3141, 0], ["In", "4j", 0, 0.18, 0.5]], "relaxed_in": "r²SCAN", "starting_structure": "a calculated one from the Alexandria database"}, "values": {"filled_shells": {"Ba 5p": {"electrons_per_atom": 6.0, "centre_eV": -13.99, "lower_mark_eV": -14.1, "upper_mark_eV": -13.9}, "Ag 4d": {"electrons_per_atom": 9.8, "centre_eV": -5.0, "lower_mark_eV": -5.7, "upper_mark_eV": -4.1}, "In 5s": {"electrons_per_atom": 1.3, "centre_eV": -4.93, "lower_mark_eV": -8.4, "upper_mark_eV": -1.2}, "In 5p": {"electrons_per_atom": 2.0, "centre_eV": -3.18, "lower_mark_eV": -7.5, "upper_mark_eV": -0.5}}, "states_at_the_fermi_level_per_eV_per_atom": 0.34, "mean_states_per_eV_per_atom_in_ranges_from_the_fermi_level": {"−1.5 to 0 eV": 0.43, "−0.3 to 0 eV": 0.35, "0 to 0.3 eV": 0.36, "0 to 1.5 eV": 0.41}, "shares_at_the_fermi_level_percent": {"In 5p": 52, "Ba 5d": 18, "In 5s": 14, "Ag 4d": 3, "the rest": 12}, "states_at_the_fermi_level_per_eV_per_atom_of_its_element": {"Ba 5d": 0.44, "Ag 4d": 0.04, "In 5s": 0.086, "In 5p": 0.31}}, "ground_state": {"method": "r²SCAN", "program": "our DFT code", "energy_above_hull_meV_per_atom": 92, "magnetic_order": "none"}, "notes_on_the_results": {"notes": ["Within 1.5 eV of the Fermi level the density of states, per eV and atom and averaged over about 0.1 eV, is highest (0.62) at the upper end of that range. Within 1.5 eV of the Fermi level it is lowest (0.34) at the Fermi level."]}, "run_times": {"this_property": ["Our DFT code, r²SCAN single point with density of states, 2 runs (7 atoms, 8×8×8 k-mesh, 14×14×14 k-mesh for the density of states): 18 to 81 s each on 16 vCPUs.", "Of these, the runs added for the analysis of the shells (methods run: r²SCAN) used 22 vCPU-minutes.", "Of these, the runs added for the analysis of the Fermi level (methods run: r²SCAN) used 4.8 vCPU-minutes.", "A calculation may also rest on runs that weren't added for it."]}}